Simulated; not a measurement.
{"formula": "Ag3Se2", "space_group": "C2/m", "property": "Bader charges", "method": {"name": "r²SCAN, with Bader's analysis of the density", "program": "our DFT code", "known_error": "In our tests on over 100 crystals, our DFT code's and VASP's mean charges of an element differed by 0.01 e in the median, and by about 0.3 e at most, in perchlorates, where our DFT code's match a calculation with all the electrons."}, "notes": ["Sites are numbered by element in the order of the structure's list, and are given only where an element's atoms differ by 0.05 e or more.", "A Bader charge is not an oxidation state: in a salt it's usually smaller, and in an alloy it also counts how the atoms share the space.", "Our own script averages the atoms' charges, and gives any maximum of the density on a bond between two like atoms of a non-metal or metalloid to those atoms.", "Electrons between the atoms, as in an electride, count as an atom's unless the density has a maximum there."], "values": {"mean_charges_e": {"Ag": 0.35, "Se": -0.53}, "charges_of_unlike_sites_e": {"Ag1": 0.4, "Ag2": 0.29, "Ag3": 0.36, "Ag4": 0.36}, "mean_basin_volumes_Å3": {"Ag": 17.9, "Se": 24.1}}, "structure": {"cell": {"a": 13.874, "b": 4.065, "c": 9.481, "beta": 130.38}, "sites": [["Ag", "2a", 0, 0, 0], ["Ag", "2d", 0, 0.5, 0.5], ["Ag", "4i", 0.1101, 0, 0.8013], ["Ag", "4i", 0.1833, 0, 0.5544], ["Se", "4i", 0.2472, 0, 0.1848], ["Se", "4i", 0.438, 0, 0.7214]], "relaxed_in": "r²SCAN", "starting_structure": "a calculated one from the Alexandria database"}, "ground_state": {"method": "r²SCAN", "program": "our DFT code", "energy_above_hull_meV_per_atom": 54, "magnetic_order": "none"}, "run_times": {"this_property": ["Our DFT code, r²SCAN single point with Bader charges (10 atoms, 480 k-points): 9 s on 16 vCPUs (AMD EPYC)."]}}